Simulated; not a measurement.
{"series": "Responses to fields and strains: ZrO2 with 4 X on cation sites, in a cell of 32 formula units, with the dopants filling adjacent cation planes in turn, normal to the polar phase's a axis, stress-free", "what_changes": "the element X", "about": "These values are gathered from the members' own records, and the series may have further members that aren't given here. A pair of members is compared in the methods that have both. The methods disagree on it if two put it in opposite orders, each by more than any stated margin, and it's otherwise too close to tell if one is within that margin. Signs are counted likewise. A percentage is null where the mean size is within the margin. Agreement between methods doesn't show that they're right.", "quantities": [{"quantity": "the polar phase's mean static permittivity", "methods_and_checks": ["DFT, for one domain at 0 K, from structures that the learned potential PET-MAD proposed. Each functional has its own relaxations. Against measurements, the static permittivity of stress-free cells in r²SCAN+rVV10 had errors of −31 to +145% (8 values) in HfO2 and its alloys and −11 to +27% (6 values) in ZrO2 and its alloys."], "members": [{"member": "Si", "r²SCAN+rVV10": 27.3, "r²SCAN": 28.1, "PBEsol": 28.5, "LDA": 28.3, "HSE06": 26.8}, {"member": "Ge", "r²SCAN+rVV10": 24.9, "r²SCAN": 25.7, "PBEsol": 26.2, "LDA": 24.8, "HSE06": 24.7}, {"member": "Ce", "r²SCAN+rVV10": 27.7, "r²SCAN": 28.6, "PBEsol": 29.3, "LDA": 27.5, "HSE06": 27.6}], "agreement": {"margin": 0.3, "all methods": {"on_each_member's_sign": {"agree": 3, "disagree": 0}, "on_each_pair's_order": {"agree": 2, "disagree": 1}}, "r²SCAN against r²SCAN+rVV10": {"on_each_member's_sign": {"agree": 3, "disagree": 0}, "on_each_pair's_order": {"agree": 3, "disagree": 0}, "mean_difference": 0.833, "mean_absolute_difference_as_percent_of_the_mean_size": 3.1, "mean_absolute_difference_in_changes_between_members_as_percent_of_their_mean_size": 3.6}, "PBEsol against r²SCAN+rVV10": {"on_each_member's_sign": {"agree": 3, "disagree": 0}, "on_each_pair's_order": {"agree": 3, "disagree": 0}, "mean_difference": 1.37, "mean_absolute_difference_as_percent_of_the_mean_size": 5.1, "mean_absolute_difference_in_changes_between_members_as_percent_of_their_mean_size": 14.3}, "LDA against r²SCAN+rVV10": {"on_each_member's_sign": {"agree": 3, "disagree": 0}, "on_each_pair's_order": {"agree": 2, "disagree": 1}, "mean_difference": 0.233, "mean_absolute_difference_as_percent_of_the_mean_size": 1.6, "mean_absolute_difference_in_changes_between_members_as_percent_of_their_mean_size": 42.9}, "HSE06 against r²SCAN+rVV10": {"on_each_member's_sign": {"agree": 3, "disagree": 0}, "on_each_pair's_order": {"agree": 3, "disagree": 0}, "mean_difference": -0.267, "mean_absolute_difference_as_percent_of_the_mean_size": 1.0, "mean_absolute_difference_in_changes_between_members_as_percent_of_their_mean_size": 14.3}}}, {"quantity": "the polar phase's e33, in C/m²", "methods_and_checks": ["DFT, for one domain at 0 K, from structures that the learned potential PET-MAD proposed. Each functional has its own relaxations. Signs are for an axis along the polarisation, as counted from the fluorite structure. This quantity wasn't checked against measurements in HfO2 or ZrO2."], "members": [{"member": "Si", "r²SCAN+rVV10": -1.54, "r²SCAN": -1.28, "PBEsol": -1.45, "LDA": -2.02, "HSE06": -1.14}, {"member": "Ge", "r²SCAN+rVV10": -1.53, "r²SCAN": -1.32, "PBEsol": -1.46, "LDA": -1.78, "HSE06": -1.22}, {"member": "Ce", "r²SCAN+rVV10": -2.13, "r²SCAN": -1.85, "PBEsol": -2.0, "LDA": -2.41, "HSE06": -1.71}], "agreement": {"margin": 0.015, "all methods": {"on_each_member's_sign": {"agree": 3, "disagree": 0}, "on_each_pair's_order": {"agree": 2, "disagree": 1}}, "r²SCAN against r²SCAN+rVV10": {"on_each_member's_sign": {"agree": 3, "disagree": 0}, "on_each_pair's_order": {"agree": 2, "disagree": 0, "too_close_to_tell": 1}, "mean_difference": 0.25, "mean_absolute_difference_as_percent_of_the_mean_size": 14.4, "mean_absolute_difference_in_changes_between_members_as_percent_of_their_mean_size": 11.7}, "PBEsol against r²SCAN+rVV10": {"on_each_member's_sign": {"agree": 3, "disagree": 0}, "on_each_pair's_order": {"agree": 2, "disagree": 0, "too_close_to_tell": 1}, "mean_difference": 0.0967, "mean_absolute_difference_as_percent_of_the_mean_size": 5.6, "mean_absolute_difference_in_changes_between_members_as_percent_of_their_mean_size": 10.0}, "LDA against r²SCAN+rVV10": {"on_each_member's_sign": {"agree": 3, "disagree": 0}, "on_each_pair's_order": {"agree": 2, "disagree": 0, "too_close_to_tell": 1}, "mean_difference": -0.337, "mean_absolute_difference_as_percent_of_the_mean_size": 19.4, "mean_absolute_difference_in_changes_between_members_as_percent_of_their_mean_size": 38.3}, "HSE06 against r²SCAN+rVV10": {"on_each_member's_sign": {"agree": 3, "disagree": 0}, "on_each_pair's_order": {"agree": 2, "disagree": 0, "too_close_to_tell": 1}, "mean_difference": 0.377, "mean_absolute_difference_as_percent_of_the_mean_size": 21.7, "mean_absolute_difference_in_changes_between_members_as_percent_of_their_mean_size": 18.3}}}, {"quantity": "the polar phase's d33 with its plane clamped, in pm/V", "methods_and_checks": ["DFT, for one domain at 0 K, from structures that the learned potential PET-MAD proposed. Each functional has its own relaxations. Signs are for an axis along the polarisation, as counted from the fluorite structure. This quantity wasn't checked against measurements in HfO2 or ZrO2."], "members": [{"member": "Si", "r²SCAN+rVV10": -4.21, "r²SCAN": -3.5, "PBEsol": -4.11, "LDA": -5.53, "HSE06": -3.03}, {"member": "Ge", "r²SCAN+rVV10": -4.17, "r²SCAN": -3.59, "PBEsol": -4.16, "LDA": -4.9, "HSE06": -3.2}, {"member": "Ce", "r²SCAN+rVV10": -6.17, "r²SCAN": -5.22, "PBEsol": -5.9, "LDA": -7.03, "HSE06": -4.53}], "agreement": {"margin": 0.05, "all methods": {"on_each_member's_sign": {"agree": 3, "disagree": 0}, "on_each_pair's_order": {"agree": 2, "disagree": 1}}, "r²SCAN against r²SCAN+rVV10": {"on_each_member's_sign": {"agree": 3, "disagree": 0}, "on_each_pair's_order": {"agree": 2, "disagree": 0, "too_close_to_tell": 1}, "mean_difference": 0.747, "mean_absolute_difference_as_percent_of_the_mean_size": 15.4, "mean_absolute_difference_in_changes_between_members_as_percent_of_their_mean_size": 18.5}, "PBEsol against r²SCAN+rVV10": {"on_each_member's_sign": {"agree": 3, "disagree": 0}, "on_each_pair's_order": {"agree": 2, "disagree": 0, "too_close_to_tell": 1}, "mean_difference": 0.127, "mean_absolute_difference_as_percent_of_the_mean_size": 2.6, "mean_absolute_difference_in_changes_between_members_as_percent_of_their_mean_size": 13.0}, "LDA against r²SCAN+rVV10": {"on_each_member's_sign": {"agree": 3, "disagree": 0}, "on_each_pair's_order": {"agree": 2, "disagree": 0, "too_close_to_tell": 1}, "mean_difference": -0.97, "mean_absolute_difference_as_percent_of_the_mean_size": 20.0, "mean_absolute_difference_in_changes_between_members_as_percent_of_their_mean_size": 29.5}, "HSE06 against r²SCAN+rVV10": {"on_each_member's_sign": {"agree": 3, "disagree": 0}, "on_each_pair's_order": {"agree": 2, "disagree": 0, "too_close_to_tell": 1}, "mean_difference": 1.26, "mean_absolute_difference_as_percent_of_the_mean_size": 26.0, "mean_absolute_difference_in_changes_between_members_as_percent_of_their_mean_size": 33.5}}}, {"quantity": "the tetragonal phase's mean static permittivity", "methods_and_checks": ["DFT, for one domain at 0 K, from structures that the learned potential PET-MAD proposed. Each functional has its own relaxations. Against measurements, the static permittivity of stress-free cells in r²SCAN+rVV10 had errors of −31 to +145% (8 values) in HfO2 and its alloys and −11 to +27% (6 values) in ZrO2 and its alloys."], "members": [{"member": "Si", "note": "In every method the tetragonal cell has distorted with the cell's own period, and only 50% of the Hf and Zr that could have eight bonds keep them. That can halve its permittivity.", "r²SCAN+rVV10": 27.6, "r²SCAN": 29.1, "PBEsol": 29.0, "LDA": 26.4, "HSE06": 28.7}, {"member": "Ge", "note": "In every method the tetragonal cell has distorted with the cell's own period, and only 79% of the Hf and Zr that could have eight bonds keep them. That can halve its permittivity.", "r²SCAN+rVV10": 34.9, "r²SCAN": 38.2, "PBEsol": 37.8, "LDA": 32.9, "HSE06": 38.0}, {"member": "Ce", "r²SCAN+rVV10": 49.9, "r²SCAN": 61.0, "PBEsol": 52.3, "LDA": 40.0, "HSE06": 56.3}], "agreement": {"margin": 0.4, "all methods": {"on_each_member's_sign": {"agree": 3, "disagree": 0}, "on_each_pair's_order": {"agree": 3, "disagree": 0}}, "r²SCAN against r²SCAN+rVV10": {"on_each_member's_sign": {"agree": 3, "disagree": 0}, "on_each_pair's_order": {"agree": 3, "disagree": 0}, "mean_difference": 5.3, "mean_absolute_difference_as_percent_of_the_mean_size": 14.1, "mean_absolute_difference_in_changes_between_members_as_percent_of_their_mean_size": 43.0}, "PBEsol against r²SCAN+rVV10": {"on_each_member's_sign": {"agree": 3, "disagree": 0}, "on_each_pair's_order": {"agree": 3, "disagree": 0}, "mean_difference": 2.23, "mean_absolute_difference_as_percent_of_the_mean_size": 6.0, "mean_absolute_difference_in_changes_between_members_as_percent_of_their_mean_size": 6.7}, "LDA against r²SCAN+rVV10": {"on_each_member's_sign": {"agree": 3, "disagree": 0}, "on_each_pair's_order": {"agree": 3, "disagree": 0}, "mean_difference": -4.37, "mean_absolute_difference_as_percent_of_the_mean_size": 11.7, "mean_absolute_difference_in_changes_between_members_as_percent_of_their_mean_size": 39.0}, "HSE06 against r²SCAN+rVV10": {"on_each_member's_sign": {"agree": 3, "disagree": 0}, "on_each_pair's_order": {"agree": 3, "disagree": 0}, "mean_difference": 3.53, "mean_absolute_difference_as_percent_of_the_mean_size": 9.4, "mean_absolute_difference_in_changes_between_members_as_percent_of_their_mean_size": 23.8}}}, {"quantity": "the monoclinic phase's mean static permittivity", "methods_and_checks": ["DFT, for one domain at 0 K, from structures that the learned potential PET-MAD proposed. Each functional has its own relaxations. Against measurements, the static permittivity of stress-free cells in r²SCAN+rVV10 had errors of −31 to +145% (8 values) in HfO2 and its alloys and −11 to +27% (6 values) in ZrO2 and its alloys."], "members": [{"member": "Si", "note": "In r²SCAN+rVV10 the monoclinic cell lies 25% of the way from the pure phase to the tetragonal phase, so its permittivity can be far from an undistorted one's.", "r²SCAN+rVV10": 19.4, "r²SCAN": 19.7, "PBEsol": 19.8, "LDA": 18.8, "HSE06": 19.1}, {"member": "Ge", "r²SCAN+rVV10": 20.0, "r²SCAN": 20.4, "PBEsol": 20.9, "LDA": 19.8, "HSE06": 19.8}, {"member": "Ce", "r²SCAN+rVV10": 21.5, "r²SCAN": 21.8, "PBEsol": 22.3, "LDA": 21.1, "HSE06": 20.8}], "agreement": {"margin": 0.2, "all methods": {"on_each_member's_sign": {"agree": 3, "disagree": 0}, "on_each_pair's_order": {"agree": 3, "disagree": 0}}, "r²SCAN against r²SCAN+rVV10": {"on_each_member's_sign": {"agree": 3, "disagree": 0}, "on_each_pair's_order": {"agree": 3, "disagree": 0}, "mean_difference": 0.333, "mean_absolute_difference_as_percent_of_the_mean_size": 1.6, "mean_absolute_difference_in_changes_between_members_as_percent_of_their_mean_size": 4.8}, "PBEsol against r²SCAN+rVV10": {"on_each_member's_sign": {"agree": 3, "disagree": 0}, "on_each_pair's_order": {"agree": 3, "disagree": 0}, "mean_difference": 0.7, "mean_absolute_difference_as_percent_of_the_mean_size": 3.4, "mean_absolute_difference_in_changes_between_members_as_percent_of_their_mean_size": 23.8}, "LDA against r²SCAN+rVV10": {"on_each_member's_sign": {"agree": 3, "disagree": 0}, "on_each_pair's_order": {"agree": 3, "disagree": 0}, "mean_difference": -0.4, "mean_absolute_difference_as_percent_of_the_mean_size": 2.0, "mean_absolute_difference_in_changes_between_members_as_percent_of_their_mean_size": 19.0}, "HSE06 against r²SCAN+rVV10": {"on_each_member's_sign": {"agree": 3, "disagree": 0}, "on_each_pair's_order": {"agree": 3, "disagree": 0}, "mean_difference": -0.4, "mean_absolute_difference_as_percent_of_the_mean_size": 2.0, "mean_absolute_difference_in_changes_between_members_as_percent_of_their_mean_size": 23.8}}}]}